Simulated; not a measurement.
{"property": "core-level binding energies and their shifts (XPS)", "surface": "bare Ru(0001)", "species": "What this step leaves on the surface.", "step": "Dissociative adsorption, on bare Ru(0001): HfCl₄ dissociates at its bond to Cl", "equation": "HfCl₄ → HfCl₃* + Cl*", "notation": "A star marks what is bound to the surface.", "molecules": ["HfCl₄, hafnium tetrachloride"], "structure_from": "r²SCAN+rVV10 in our DFT code relaxed it, after a search with a learned potential. In that functional the step's energy is -2.97 eV, where a negative one is downhill. That doesn't show that the step occurs, and the product may have lower forms.", "series": ["Core levels after a step on several surfaces: HfCl₄ dissociates at its bond to Cl, changing the surface", "Core levels after a step on bare Ru(0001): MCl₄ dissociates at its bond to Cl, changing the central atom M", "Core levels after a step on bare Ru(0001): HfL₄ dissociates at its bond to L, changing the ligand L"], "slab": "The slab was cut from the bulk crystal, with 4 atomic layers. The lowest 2 are held at the bulk's places. Here its cell has 64 Ru, Hf and 4 Cl in all, on 1.01 nm², which makes 0.99 of the added species per nm².", "definition": "A binding energy is the energy that takes one electron out of that atom's core shell, with the other electrons relaxed and the nuclei held, as in the main line of an X-ray photoelectron spectrum (XPS). It counts from the Fermi level. For a shift from a gas, the clean face's work function is added. A shift is this line less the other, so that a positive one is a higher binding energy. Its initial-state part is the change in the depth of the shell's Kohn–Sham level without a hole, and its final-state part is the rest, which is negative where the hole is better screened. Satellites, multiplets and vibrations are left out.", "method": "Plane-wave PAW DFT in VASP 6.6.1, in r²SCAN, RPBE and PBEsol, all on that one structure, with a cutoff of 450 eV, real-space projectors, Gaussian smearing of 0.15 eV, a shifted 3×3 mesh, and the Coulomb kernel cut off across the vacuum. The PAW files are Ru, Hf_sv_GW and Cl_GW. Each energy is the difference of two self-consistent total energies, with and without the hole (ΔSCF). The hole is spherical and has no spin, and the rest of the core is frozen. The runs have no spin. The electron goes to the Fermi level. Our own classical correction, for a charge and its mirror image with the calculated dipole, takes out the repulsion of the hole's periodic images. Charges are Bader's, from critic2, and count the hole's own. They're only a rough guide to a shift, since a hole makes its atom's basin swell, and the border between two atoms of one element moves easily. So a species' gain of Bader electrons overstates what the hole draws from the slab, most of all where its atom is bonded to the surface. A bond here is a distance within about 0.4 Å of the sum of two covalent radii.", "scale": "The calculation gives only differences, so each functional is made to match one measured line of each element, which no shift depends on: Hf 4f7/2 at 14.2 eV from the Fermi level in hafnium (as given by the X-Ray Data Booklet); Cl 2p3/2 at 207.39 eV in HCl gas (as given by Beach, 1985); Ru 3d5/2 at 280 eV from the Fermi level in ruthenium (as given by the X-Ray Data Booklet).", "known_errors": "Our lab check was on faces of metals, clean and with atoms or small molecules. r²SCAN missed 19 measured shifts of the substrate's own top atoms by 0.07 eV on average, or 20% of their mean size (RPBE by 0.06 eV and PBEsol by 0.06 eV), and by 0.1 at most, and had the right sign in 15 of the 15 of 0.2 eV or more. It missed 34 binding energies by 0.20 eV on average, or 0.05% (RPBE by 0.26 eV and PBEsol by 0.27 eV), and by 0.7 at most. In a change of those from one species or surface to another it missed by 0.29 eV, or 23% of the changes' mean size. That met our own marks. It had no case like this one, with such a species on this sort of substrate, so these values' errors may be larger. A transition metal's own line in a compound is less sure: r²SCAN missed 6 measured shifts of Ti, Cr, Fe and Co between gases by 0.45 eV on average, or 18% (HSE06 by 0.30 eV). The scale of Hf is set in a metallic crystal, and carries over to other materials less well. On such scales r²SCAN's binding energies of gases were off from measurements by -0.1 to +0.1 eV for Sn, -1.2 to -0.3 eV for Ti, -1.1 to -0.3 eV for Cr, +0.3 to +0.4 eV for Fe and +0.2 to +0.9 eV for Co (at most 0.3%), and no other element was tested. A distance between such a line and another element's has that error too, and shifts between like compounds should be surer. On the molecules by which we chose the PAW files, r²SCAN's shifts differed on average from those of all-electron PySCF, whose whole core relaxes, by 0.04 eV for Hf (2%; 3 molecules; 0.25 eV in the final-state part alone), 0.09 eV for Cl (3%; 7 molecules; 0.03 eV in the final-state part alone) and 0.34 eV for Ru (5%; 3 molecules; 0.07 eV in the final-state part alone). In tests on Al, Cu or Ru, a line moved by 0.02 eV on average and 0.07 at most with the holes twice as far apart, at the same coverage (6 holes, in PBEsol); by 0.01 eV on average and 0.02 at most with a finer k-mesh (6 holes, in PBEsol); by 0.04 eV on average and 0.14 at most with a cutoff of 600 eV and exact projectors (6 holes, in r²SCAN). At the top of a tall species the holes' distance moved one by 0.11 eV. No thicker slab of a metal was tested. No shift of a surface species from a free molecule was checked against measurements, and such a one also has the error of the face's vacuum level. The lines are for this coverage, and include the field of the species in the other cells. In three PBEsol tests outside metals, a quarter of the coverage moved a line by 0.14 to 0.37 eV, or 14 to 27% of the species' change to the vacuum level. A line also depends on its structure: bonds 0.02 Å shorter moved one molecule's Hf 4f by 0.22 eV.", "substrate": {"about": "Its own lines are of a hole in a supercell of 96 atoms of the bulk crystal, at the slab's calculated lattice. The scales' crystals have lattices of their own, so even a pure metal's line can differ a little from the one that sets its scale.", "binding_energy_eV": {"Ru 3d5/2": {"r²SCAN": 279.99, "RPBE": 280.0, "PBEsol": 279.99}}, "clean_face's_work_function_eV": {"r²SCAN": 5.05, "RPBE": 4.87, "PBEsol": 5.17}, "work_function_with_the_species_in_r²SCAN_eV": 4.98}, "lines": [{"line": "Hf 4f7/2", "atom": "Hf1", "which_is": "Hf in Cl3Hf, bonded to 3 Cl, and to 3 Ru of the surface", "atoms_like_it_with_itself": 1, "bond_lengths_ang": {"Cl": [2.33, 2.41, 2.41], "surface Ru": [2.53, 3.01, 3.01]}, "height_over_the_clean_face's_outermost_heavy_atom_ang": 2.3, "binding_energy_eV": {"r²SCAN": 15.61, "RPBE": 15.49, "PBEsol": 15.41}, "shifts": [{"from": "free HfCl4's Hf bonded to 4 Cl", "eV": {"r²SCAN": -3.61, "RPBE": -3.56, "PBEsol": -3.3}, "initial-state_part_in_r²SCAN_eV": -0.63, "final-state_part_in_r²SCAN_eV": -2.98}], "in_r²SCAN": {"bader_charge_without_and_with_the_hole_e": [1.97, 1.66], "species'_gain_of_bader_electrons_with_the_hole": 1.14, "correction_for_the_hole's_images_already_included_eV": 0.0}}, {"line": "Cl 2p3/2", "atom": "Cl2", "which_is": "Cl, bonded to 3 Ru of the surface", "atoms_like_it_with_itself": 1, "bond_lengths_ang": {"surface Ru": [2.47, 2.47, 2.47]}, "height_over_the_clean_face's_outermost_heavy_atom_ang": 1.9, "binding_energy_eV": {"r²SCAN": 198.85, "RPBE": 198.92, "PBEsol": 198.98}, "shifts": [{"from": "free HfCl4's Cl bonded to Hf", "eV": {"r²SCAN": -2.23, "RPBE": -2.24, "PBEsol": -1.98}, "initial-state_part_in_r²SCAN_eV": 0.87, "final-state_part_in_r²SCAN_eV": -3.1}], "in_r²SCAN": {"bader_charge_without_and_with_the_hole_e": [-0.46, -0.02], "species'_gain_of_bader_electrons_with_the_hole": 0.62, "correction_for_the_hole's_images_already_included_eV": 0.0}}, {"line": "Cl 2p3/2", "atom": "Cl3", "which_is": "Cl in Cl3Hf, bonded to Hf, and to Ru of the surface", "atoms_like_it_with_itself": 2, "bond_lengths_ang": {"Hf": [2.41], "surface Ru": [2.53]}, "height_over_the_clean_face's_outermost_heavy_atom_ang": 2.6, "binding_energy_eV": {"r²SCAN": 199.14, "RPBE": 199.14, "PBEsol": 199.14}, "shifts": [{"from": "free HfCl4's Cl bonded to Hf", "eV": {"r²SCAN": -1.94, "RPBE": -2.02, "PBEsol": -1.83}, "initial-state_part_in_r²SCAN_eV": 0.74, "final-state_part_in_r²SCAN_eV": -2.68}], "in_r²SCAN": {"bader_charge_without_and_with_the_hole_e": [-0.59, -0.04], "species'_gain_of_bader_electrons_with_the_hole": 0.62, "correction_for_the_hole's_images_already_included_eV": -0.02}}, {"line": "Cl 2p3/2", "atom": "Cl4", "which_is": "Cl in Cl3Hf, bonded to Hf", "atoms_like_it_with_itself": 1, "bond_lengths_ang": {"Hf": [2.33]}, "height_over_the_clean_face's_outermost_heavy_atom_ang": 3.9, "binding_energy_eV": {"r²SCAN": 198.71, "RPBE": 198.75, "PBEsol": 198.7}, "shifts": [{"from": "free HfCl4's Cl bonded to Hf", "eV": {"r²SCAN": -2.37, "RPBE": -2.41, "PBEsol": -2.26}, "initial-state_part_in_r²SCAN_eV": -0.39, "final-state_part_in_r²SCAN_eV": -1.98}], "in_r²SCAN": {"bader_charge_without_and_with_the_hole_e": [-0.63, 0.03], "species'_gain_of_bader_electrons_with_the_hole": 0.71, "correction_for_the_hole's_images_already_included_eV": -0.11}}, {"line": "Ru 3d5/2", "atom": "Ru5", "which_is": "surface Ru bonded to 9 Ru, and to Cl and Hf of the species", "atoms_like_it_with_itself": 2, "bond_lengths_ang": {"Ru": "2.60 to 2.81", "species Cl": [2.53], "species Hf": [3.01]}, "height_over_the_clean_face's_outermost_heavy_atom_ang": 0.1, "binding_energy_eV": {"r²SCAN": 279.72, "RPBE": 279.73, "PBEsol": 279.76}, "shifts": [{"from": "the substrate's own line", "eV": {"r²SCAN": -0.27, "RPBE": -0.26, "PBEsol": -0.23}, "initial-state_part_in_r²SCAN_eV": -0.23, "final-state_part_in_r²SCAN_eV": -0.04}], "in_r²SCAN": {"bader_charge_without_and_with_the_hole_e": [-0.01, -0.28], "correction_for_the_hole's_images_already_included_eV": 0.0}}, {"line": "Ru 3d5/2", "atom": "Ru6", "which_is": "surface Ru bonded to 9 Ru, and to Hf of the species", "atoms_like_it_with_itself": 1, "bond_lengths_ang": {"Ru": "2.58 to 2.79", "species Hf": [2.53]}, "height_over_the_clean_face's_outermost_heavy_atom_ang": 0.0, "binding_energy_eV": {"r²SCAN": 279.58, "RPBE": 279.58, "PBEsol": 279.58}, "shifts": [{"from": "the substrate's own line", "eV": {"r²SCAN": -0.41, "RPBE": -0.41, "PBEsol": -0.41}, "initial-state_part_in_r²SCAN_eV": -0.47, "final-state_part_in_r²SCAN_eV": 0.06}], "in_r²SCAN": {"bader_charge_without_and_with_the_hole_e": [-0.42, -0.66], "correction_for_the_hole's_images_already_included_eV": 0.0}}, {"line": "Ru 3d5/2", "atom": "Ru7", "which_is": "surface Ru bonded to 9 Ru, and to Cl of the species", "atoms_like_it_with_itself": 3, "bond_lengths_ang": {"Ru": "2.59 to 2.73", "species Cl": [2.47]}, "height_over_the_clean_face's_outermost_heavy_atom_ang": 0.0, "binding_energy_eV": {"r²SCAN": 279.74, "RPBE": 279.75, "PBEsol": 279.78}, "shifts": [{"from": "the substrate's own line", "eV": {"r²SCAN": -0.26, "RPBE": -0.24, "PBEsol": -0.21}, "initial-state_part_in_r²SCAN_eV": -0.19, "final-state_part_in_r²SCAN_eV": -0.07}], "in_r²SCAN": {"bader_charge_without_and_with_the_hole_e": [0.07, -0.21], "correction_for_the_hole's_images_already_included_eV": 0.0}}], "agreement_of_the_functionals": {"shifts_whose_sign_they_agree_on": 7, "shifts_whose_sign_they_disagree_on": 0, "their_mean_span": "0.14 eV, or 9% of the shifts' mean size"}, "clean_face's_top_atoms'_binding_energies_in_r²SCAN_eV": ["Ru bonded to 9 Ru, 0.0 Å deep: 279.65", "Ru bonded to 12 Ru, 2.0 Å deep: 280.16"], "structure": {"about": "In Å, with z along the outward normal. The atoms with lines are numbered, and the rest of the species and the slab's nearest atoms follow.", "cell_ang": [[10.788, 0.0, 0.0], [-5.394, 9.343, 0.0], [0.0, 0.0, 21.0]], "atoms": ["Hf1 0.00 0.00 0.00", "Cl2 -5.94 -1.26 -0.40", "Cl3 -0.37 2.37 0.23", "Cl4 1.44 -0.84 1.62", "Ru5 -0.54 1.93 -2.26", "Ru6 0.85 -0.50 -2.33", "Ru7 -5.94 -2.81 -2.32", "Cl -2.23 -0.88 0.21", "Ru -7.30 -0.47 -2.32", "Ru -4.61 -0.46 -2.34", "Ru -1.93 -0.51 -2.26", "Ru -0.54 0.30 -4.35", "Ru 0.81 -2.04 -4.41", "Ru -5.93 -4.38 -4.39", "Ru -7.29 -2.03 -4.39", "Ru 2.16 0.32 -4.41", "Ru -4.58 -2.03 -4.39", "Ru 0.82 2.64 -4.37", "Ru -1.89 2.64 -4.37", "Ru 2.12 -2.81 -2.33", "Ru 0.84 4.20 -2.34", "Ru -1.92 4.21 -2.34", "Ru -0.52 -2.83 -2.34", "Ru 2.18 1.87 -2.34", "Ru -3.21 -2.85 -2.34", "Ru -3.27 1.90 -2.33"]}, "run_times": ["the ground state of a slab in VASP, in PBEsol and then RPBE and then r²SCAN (69 atoms): 1,628 s on 16 vCPUs (AMD EPYC).", "a core hole of a slab in VASP, in PBEsol and then RPBE and then r²SCAN, 7 runs (69 atoms): 1,102 to 2,913 s each on 16 vCPUs (AMD EPYC, Intel Xeon)."]}